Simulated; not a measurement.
{"formula": "CaWO4", "space_group": "I4_1/a", "property": "point defect", "of": {"defect": "Nb on W's site"}, "method": {"name": "r²SCAN supercell at one k-point, searched from several starting structures in PBEsol, relaxed in VASP, given its energies by single points in our DFT code, corrected for its size, and set against HSE06's band edges", "program": "VASP 6.6.1 for the supercells' structures, with our DFT code for their energies, our DFT code for the band edges and the permittivity, and pydefect 0.10.1 for the correction", "known_error": "Twenty-four acceptors' levels were 0.26 eV from measured ones on average, and mostly too deep, and localised holes were up to 0.8 eV too deep; formation energies were 0.5 eV off for Schottky and Frenkel pairs, nearly all in halides, and a like calculation of neutral oxygen vacancies was 0.8 eV off. All those tests but the oxygen vacancies' had VASP's energies for the supercells, and not our DFT code's. The cells weren't relaxed again in our DFT code, which would usually change the energies only slightly. A capture's relaxation and emission peak are more sensitive to that."}, "notes": ["Charges from +3 to −1 were calculated, in a supercell of 60 atoms whose images lie 10.0 Å apart. There, at one mean-value k-point, away from Γ, VASP relaxed 16 defect structures with PBEsol, and then, with r²SCAN, the best at each charge that the defect held. A relaxation stops, often at its first step in the second functional, once it is predicted to gain under 4 meV more in the first or 8 meV in the second, and that gain is counted. One that runs out of steps may have up to 50 meV left. The size correction (after Kumagai and Oba) uses a static permittivity of 9.3 to 10.9 by axis.", "Where Nb has a partly filled d or f shell, its levels are less sure, since r²SCAN misplaces such a shell.", "The remaining notes are on the crystal's structure and ground state.", "In a wide-gap oxide of Ti, V, Nb, Ta, Mo or W, the gap in r²SCAN is typically 0 to 15% below the measured edge of absorption, by our tests."], "caution": "Some of these results are doubtful; see the notes after them.", "structure": {"origin_choice": 2, "cell": {"a": 5.243, "c": 11.341}, "sites": [["Ca", "4a", 0, 0.25, 0.125], ["W", "4b", 0, 0.25, 0.625], ["O", "16f", 0.1535, 0.0087, 0.711]], "relaxed_in": "r²SCAN", "starting_structure": "a calculated one from the Materials Project"}, "values": {"host_band_gap_eV": 5.68, "stable_charges": [1, 0, -1], "further_charges_may_be_stable": true, "transition_levels": [{"charges": "+1/0", "above_valence_band_eV": null, "below_conduction_band_eV": null}, {"charges": "0/-1", "above_valence_band_eV": 1.48, "below_conduction_band_eV": 4.21, "kind": "hole localised at the defect"}], "formation_energy_with_fermi_level_at_valence_band_top_eV": {"+1": null, "0": 1.68, "-1": 3.16}, "formation_energy_with_fermi_level_in_mid_gap_eV": 0.32, "growth_for_these_energies": {"favours_the_defect": "most", "chemical_potentials_from_elements_at_0_K_eV": {"Nb": -7.8, "W": -6.9}, "in_equilibrium_with": ["O₂ gas at 1000 K and 1 bar", "solid Ca₂Nb₂O₇ from the Materials Project"]}, "unpaired_electrons": {"+1": null, "0": 1, "-1": 0}, "capture_of_a_carrier": {"charge_before": 0, "captures": "electron", "zero_phonon_line_eV": 4.21, "relaxation_energy_eV": 1.26, "mean_phonon_energy_meV": 55, "huang_rhys_factor": 23.0, "classical_barrier_to_nonradiative_capture_eV": 1.73, "emission_peak_if_radiative_eV": 2.95, "emission_width_at_300_K_eV": 0.7}}, "ground_state": {"method": "r²SCAN", "program": "our DFT code", "energy_above_hull_meV_per_atom": 0, "magnetic_order": "none"}, "notes_on_the_results": {"notes": ["Aligned by the mean electrostatic potential, HSE06's valence-band top lies 0.70 eV below r²SCAN's, and its conduction-band bottom 0.45 eV above r²SCAN's, whose gap is 4.53 eV with the supercell's settings. These values leave out spin–orbit coupling, which narrows the ground state's gap by 0.04 eV. Unless it is said below, a deep level stays put while those edges move, so its depth changes by that edge's shift.", "The formation energies and levels are from single points in our DFT code with r²SCAN, at the same k-point, on the structures that VASP relaxed: the perfect cell's and the defect's at charges of +3, +2, +1, 0 and −1, and also as the trapped hole distorts it. The elements' energies are our DFT code's too, as the chemical potentials are. The structures, the spins, the orbitals that decide which states count and the relaxation that follows a capture are VASP's. So are r²SCAN's own gap and band edges above, and the energy by which the perfect crystal traps a carrier, which therefore compares only roughly with the energies here.", "The level (+1/0) isn't settled, since if the localised hole comes out too deep, it comes out too near the valence band. At the level (0/−1) the hole is localised on a single O (one with 2 Ca, 1 Nb and 1 W neighbours). Its energy is taken from the orbital that it empties, in the distorted cell with that orbital filled, since r²SCAN would spread it out, and moves with the valence-band top from r²SCAN to HSE06.", "At a charge of −1, it has 4 O at 1.89 Å, where W had 4 O at 1.79 Å. At a charge of +1, it has 5 O at 1.83 to 2.20 Å, where W had 4 O at 1.79 Å, and lies 0.5 Å off the site, and one O atom has moved 1.0 Å off its site. At a charge of +2, with one unpaired electron and 66% of the atoms' spin on two O, it has 5 O at 1.81 to 2.16 Å, where W had 4 O at 1.79 Å, and lies 0.6 Å off the site, and one O atom has moved 1.3 Å off its site. At a charge of 0 the defect has the localised hole. 70% of its orbital is on one O, with 9% on another O nearby. The first O's bond to Nb, of 1.89 Å, lengthens by 0.13 Å, its 2 bonds to Ca, of 2.40 Å, lengthen by between 0.04 and 0.07 Å, and its bond to W, of 2.61 Å, lengthens by 0.30 Å. The O moves 0.23 Å relative to those neighbours.", "At a charge of 0 the defect can capture an electron from the conduction-band bottom, which frees 4.21 eV. The atoms then move, by 3.4 amu^½ Å in mass-weighted distance, and give 1.26 eV to phonons, so the emission peaks at 2.95 eV. Of that relaxation, 0.43 eV is the correction for the cell's size, mostly for the ions' polarisation beyond it. The motion and its forces are only those within the cell. By the forces that set off that motion, the phonons' mean energy is 55 meV, and so the Huang–Rhys factor is 23. That makes the band 0.62 eV wide at half its height in the cold, and 0.70 eV at 300 K. The two states' parabolas cross 1.7 eV up, which is the classical barrier to capture without light. Any error in HSE06's gap passes into these energies. Stiff modes rule the phonons' mean energy, so the Huang–Rhys factor is a lower bound. The electron is taken from its band's edge, though by this method it first traps itself in this crystal, by 0.81 eV, which would lower the zero-phonon line by as much. In our tests in GaN, this method's emission peaks were 0.15 to 0.9 eV too low.", "At a charge of +2 the last hole lies on the host, is repelled by the defect, and is bound by less than the valence-band top moves from r²SCAN to HSE06, so that charge isn't counted. By this method a hole also traps itself in the perfect crystal, by 0.46 eV, so no more than the rest of its depth binds it to the defect. Whether a charge more positive than +1 is stable isn't known, since that turns on an energy that this method can't give.", "O₂ is taken as no richer than at 1000 K and 1 bar, and all else is at 0 K. With the Fermi level less than 2.52 eV below the conduction-band bottom its energy is below zero, so it would form until it had pushed the Fermi level back.", "The charge 0 is stable by only 0.26 eV, which is within this method's error, so it may not be stable at all. This Nb has no valence electron left to give once the defect's charge is −1, so at +1 the further holes are on the host's atoms, some of which may have formed a new bond. Only the nearest neighbours are listed, so longer bonds may be left out. In such a compound of W, HSE06's gap may be too wide as well as too narrow, and the levels' depths err with it. The edges' error also passes into the formation energies of charged states, and of those with a shallow or localised carrier.", "With two or more holes, this defect may have a lower structure than the search found, since two O atoms can then bond, and not every pair was tried. So the values that this is likeliest to change aren't given, and the others are for the structures that were found.", "The remaining notes are on the crystal's structure and ground state.", "The crystal's relaxation began in space group C2/c with 12 atoms in the primitive cell, and ended within 0.03 Å of the higher symmetry of space group I4_1/a.", "An estimate puts this formula's other structure higher. It rests on a stored DFT result in our DFT code's r²SCAN+rVV10, shifted by a fit to the scale of our DFT code's r²SCAN. Only the shift depends on a structure that a learned potential relaxed."]}, "run_times": {"this_property": ["Our DFT code, r²SCAN single point, 9 runs: from 8 s (12 atoms, 60 k-points) to 94 s (60 atoms, 1 k-point, spin-polarised) on 4 vCPUs, summing to 6.7 min.", "Our DFT code, HSE06 single point with band energies (12 atoms, 32 k-points, bands at 2 k-points): 32 s on 16 vCPUs (AMD EPYC).", "Our DFT code, r²SCAN single point with band energies, 2 runs (12 atoms, 128 k-points): 10 s (bands at 4 k-points) and 29 s (bands at 15 k-points) on 4 vCPUs.", "Our DFT code, r²SCAN DFPT Γ-point phonons, permittivity and Born charges with their ground state (12 atoms, 60 k-points, 60-point k-mesh for the density and further k-points of its own for the field's response): 18 s on 16 vCPUs (AMD EPYC).", "pydefect, finite-size charge corrections, 22 runs: 2 to 3 s each on 4 vCPUs (AMD EPYC), summing to 52 s.", "Its runs, timed or not, include those on the perfect crystal, and any on an element, but not those behind its hull of competing phases."]}}